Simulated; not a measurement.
{"formula": "V2WIr3", "space_group": "P4/mmm", "property": "electric field gradients and quadrupole couplings", "method": {"name": "r²SCAN", "program": "dft", "known_error": "These runs use's own PAW data, which differ from the ground state's."}, "notes": ["The gradients are for atoms at rest. Vzz is the tensor's principal value of largest size. A coupling is the size of eQVzz/h, for the isotope's tabulated quadrupole moment Q (Stone, IAEA, INDC(NDS)-0833, 2021). A site's number counts its element's sites in the structure's order.", "Spin–orbit coupling is left out, which can move the gradients at and beside W and Ir. In our tests it moved some heavy elements' by next to nothing, and Bi's in Bi₂Se₃ by over half.", "We haven't compared a gradient at W with measurement, so the known error doesn't cover it."], "caution": "Some of these results are doubtful; see the notes after them.", "values": {"sites": {"V": {"Vzz_1e21_V_per_m2": 1.38, "asymmetry": 0.0, "isotope": "51V", "quadrupole_coupling_size_MHz": 1.73, "highest_NQR_line_MHz": 0.371}, "W": {"Vzz_1e21_V_per_m2": 4.53, "asymmetry": 0.0}, "Ir1": {"Vzz_1e21_V_per_m2": 12.5, "asymmetry": 0.0, "Vzz_axis": "along c", "isotope": "191Ir", "quadrupole_coupling_size_MHz": 246, "highest_NQR_line_MHz": 123}, "Ir2": {"Vzz_1e21_V_per_m2": 3.02, "asymmetry": 0.0, "Vzz_axis": "along c", "isotope": "191Ir", "quadrupole_coupling_size_MHz": 59.6, "highest_NQR_line_MHz": 29.8}}}, "structure": {"cell": {"a": 2.748, "c": 11.179}, "sites": [["V", "2g", 0, 0, 0.3376], ["W", "1a", 0, 0, 0], ["Ir", "1d", 0.5, 0.5, 0.5], ["Ir", "2h", 0.5, 0.5, 0.1741]], "relaxed_in": "r²SCAN", "starting_structure": "a calculated one from the Alexandria database"}, "ground_state": {"method": "r²SCAN", "program": "dft", "energy_above_hull_meV_per_atom": 41, "magnetic_order": "none", "kind_of_order_is_decided_in_this_method": false}, "notes_on_the_results": {"notes": ["At Ir2, a coarser mesh of k-points changes the gradient by 9%.", "By Löwdin's projections in the DFT code, Ir1's d orbitals hold 7.94 electrons, and dxy + dx²−y² − (dxz + dyz)/2 − dz² is −0.03, with z along the axis of Vzz; Ir2's d orbitals hold 7.91 electrons, and dxy + dx²−y² − (dxz + dyz)/2 − dz² is +0.01, with z along the axis of Vzz. These counts move charge from anions to cations, so they compare only between sites with like neighbours, and to about 0.03 electron. A positive imbalance makes Vzz more positive, but uneven p orbitals, which aren't counted, often outweigh it.", "The gradient at Ir1 and Ir2 is less sure than the known error says.", "At V and W, a coarser mesh of k-points may change the gradient by up to a quarter, or by 0.04 × 10²¹ V/m² where it is small."]}, "run_times": {"this_property": ["r²SCAN single point with electric field gradients (6 atoms, 4,410 k-points): 40 s on 4 vCPUs (Intel Xeon).", "r²SCAN single point with electric field gradients on a coarser k-mesh as a check (6 atoms, 2,048 k-points): 23 s on 4 vCPUs (Intel Xeon).", "r²SCAN single point (6 atoms, 1,296 k-points): 21 s on 4 vCPUs (AMD EPYC).", "Together these used 5.6 vCPU-minutes."]}}